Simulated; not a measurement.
{"film": "amorphous InGaZnO₄ of low density (4.75 g/cm³)", "defect": "an oxygen vacancy", "method": "Plane-wave PAW DFT in VASP 6.6.1, with the potentials In_d, Ga_d_GW, Zn, O and H, at 450 eV, in a periodic amorphous cell of about 72 metal atoms, made self-consistent at the one k-point (¼, ¼, ¼). Each run begins with a rough one in PBEsol, which in a charged cell gives a BRMIX warning, as it starts from neutral atoms. Every run is a single point at a structure that r²SCAN relaxed in our DFT code, in a cell that a learned potential had quenched. A defect's structure is a minimum from a search about one site. It needn't be the lowest there, nor its charge the stable one. The cell has one defect for about 100 O, and a uniform background cancels any charge. Its O are matched to the perfect film's by the least movement, which also names any vacant site, and a distance from the defect is from the nearest of that site and its H. r²SCAN and LAK are meta-GGAs, and HSE06 is a screened hybrid. A shift is a core electron's binding energy, as XPS sees it, less its element's mean in the perfect cell. An initial-state shift has no hole, and is that of the depth of r²SCAN's 1s level, for the metals too. A shift with the hole comes from the cost in total energy of taking an electron from one atom's O 1s, In 3d, Ga 2p or Zn 2p shell and out of the cell, while the valence electrons relax, without spin, and the atoms and the other core electrons are held. That cost less the 1s level's depth is set against its mean over eight O, or two atoms of that metal, drawn at random from the perfect cell, and the difference is added to the initial-state shift. A defect's cell is aligned with the perfect one on the levels of the half of the atoms that lie furthest from the defect. The atoms described are any hydroxyl's O, the nearest metal to any H on metal and, where electrons are trapped, the nearby metal or pair of metals whose spheres gain most s electrons in r²SCAN. Beside an H, those must also match the metals that hold the electrons in our DFT code. If that leaves no O or no metal, the most changed one is added, which is that within 4 Å whose 1s level the defect moves most, up or down. In, Ga and Zn count as bonded to O within 2.65, 2.35 and 2.5 Å, and to H within 2.45, 2.2 and 2.25, and H to O within 1.3.", "film's_making": "The film is modelled by 8 cubic, periodic and stoichiometric cells of 168 atoms, with no surface and no hydrogen of their own. A learned potential cooled each from a melt, at 10 K/ps from 1,900 to 700 K, in a swollen box that it then released, which left it less dense, with wider voids. r²SCAN relaxed the cells to zero pressure, though a cube keeps a shear stress of about 1 GPa, and aged them: it put a vacancy (neutral, and +2) or a proton at each O, or a hydride beside each metal atom, relaxed, undid that and relaxed again, and kept any form that was over 0.04 eV lower with no O–O or metal–metal bond. A wider search can still find lower ones. A sputtered or ALD film isn't made so, and its structure may differ.", "known_errors": "An initial-state shift can have the wrong sign beside a defect: in our first 450 or so defects, r²SCAN's hole added 0.4 to 1.0 eV at a hydroxyl, and took 0.3 to 1.0 eV from a metal with trapped electrons, 0.2 ± 0.1 from a hydride's metal and 0.1 ± 0.2 from an O beside a vacancy. Beside a charged defect that was alone, with no free carriers, the shifts would be roughly 0.2 eV higher for each positive charge and lower for each negative one, which can be 100% of them, and that isn't added. The few drawn atoms leave the zero of the shifts with a hole unsure by about 0.04 eV, or 8% of a shift of 0.5 eV. In five defects' cells, a cutoff of 600 eV or four k-points moved r²SCAN's shifts by at most 0.01 eV, or 2% of their mean size. Between gases, such shifts were within about 5% of those of PySCF with all electrons, though each metal had only two or three gases. No larger cell was tried, and no second code has repeated a film.", "lab_check": "Against hydroxyls' measured O 1s shifts in eight crystalline hydroxides and oxyhydroxides, r²SCAN's were 14% (0.16 eV) off on average, mostly too small, which passes our bar of 25%. LAK's and HSE06's were 12% off. In amorphous InGaZnO₄, ZnGa₂O₄ and ZnAl₂O₄, seven separations of O 1s from a metal's line, less the same in that metal's own oxide, were 92% (0.23 eV) off in r²SCAN, which misses that bar, though the sources themselves scatter by 0.1 to 0.3 eV. The shifts of metal–metal bonds in GaSe and InSe had the right sign and were 33% too small, but are too few for a test. No shift at a vacancy or a hydride was checked.", "series": "XPS shifts: oxygen vacancies in amorphous InGaZnO₄ of low density (4.75 g/cm³)", "cell": {"name": "cell 7, site 130", "atoms_with_no_defect": "In24 Ga24 Zn24 O96", "side_Å": 13.74, "film's_density_g/cm³": 4.75}, "charge": "0", "metals_about_the_vacant_site_in_the_perfect_film": "In2Ga", "atoms_within_4_Å_of_the_defect_or_described_below,_by_their_numbers_in_this_cell,_xyz_in_Å": "the vacant site: 0.00 0.00 0.00; Ga 39: -0.29 -0.90 1.07; In 20: 0.08 -0.59 -1.92; In 18: 0.89 1.84 0.10; O 120: 1.59 -1.71 0.88; O 112: 0.60 1.50 -1.96; O 87: -2.16 0.35 1.39; O 129: 2.58 1.02 1.07; O 85: -1.26 -2.46 1.30; Ga 45: -1.50 1.97 1.82; O 119: 0.19 -0.81 2.98; Zn 61: 2.14 -0.46 2.25; O 140: 0.17 1.93 2.59; O 107: -1.78 -1.65 -2.16; O 158: -1.00 3.09 0.39; O 139: 0.99 -2.55 -2.00; Ga 34: -3.87 0.30 0.65", "about_this_form": ["A wider search in r²SCAN has since found a lower form at this site and charge."], "atoms": [{"line": "O 1s of atom 87", "is": "the most changed O within 4 Å", "neighbours_(and_how_many_O_each_metal_has)": "Ga at 1.80 Å (4 O), Ga at 1.86 Å (4 O), Ga at 2.27 Å (4 O)", "from_the_defect_Å": 2.59, "in_the_perfect_film": "Ga at 1.84 Å (4 O), Ga at 1.89 Å (4 O), Ga at 1.92 Å (4 O)", "moved_from_there_Å": 0.31, "initial-state_shift_in_r²SCAN_eV": -0.03, "of_which_the_change_from_the_perfect_film_eV": -0.79, "shift_with_the_hole_eV": {"r²SCAN": -0.14, "LAK": -0.15, "HSE06": -0.16}}, {"line": "In 3d of atom 20", "is": "a metal with a share of the trapped electrons", "neighbours": "O at 2.11, 2.15, 2.15 and 2.17 Å; nearest metal Ga at 3.03 Å", "from_the_defect_Å": 2.01, "in_the_perfect_film": "O at 2.10, 2.11, 2.12, 2.14 and 2.15 Å; nearest metal In at 3.09 Å", "moved_from_there_Å": 0.21, "s_electrons_gained_in_r²SCAN": 0.06, "initial-state_shift_in_r²SCAN_eV": 0.0, "of_which_the_change_from_the_perfect_film_eV": 0.32, "shift_with_the_hole_eV": {"r²SCAN": -0.6, "LAK": -0.58, "HSE06": -0.7}}, {"line": "Ga 2p of atom 39", "is": "a metal with a share of the trapped electrons", "neighbours": "O at 1.85, 1.97, 2.06 and 2.27 Å; nearest metal Zn at 2.74 Å", "from_the_defect_Å": 1.43, "in_the_perfect_film": "O at 1.81, 1.82, 1.87 and 1.89 Å; nearest metal Zn at 2.87 Å", "moved_from_there_Å": 0.7, "s_electrons_gained_in_r²SCAN": 0.06, "initial-state_shift_in_r²SCAN_eV": 0.03, "of_which_the_change_from_the_perfect_film_eV": 0.06, "shift_with_the_hole_eV": {"r²SCAN": -0.75, "LAK": -0.71, "HSE06": -0.85}}], "other_atoms_within_4_Å": {"columns": "the atom (and its neighbours), its distance from the defect in Å, its initial-state shift in r²SCAN, and the change in that from the perfect film, in eV", "rows": ["In 18 (5 O) 2.05 0.13 0.34", "O 120 (Ga2Zn, was GaZn2) 2.49 -0.65 0.18", "O 112 (In3) 2.54 -0.11 0.10", "O 129 (In2Zn) 2.97 -0.44 0.14", "O 85 (InGaZn) 3.06 -0.26 -0.44", "Ga 45 (4 O) 3.07 0.08 -0.32", "O 119 (In2GaZn, was InGaZn) 3.09 -0.37 -0.38", "Zn 61 (4 O) 3.14 -0.45 0.19", "O 140 (In2GaZn, was InGaZn) 3.23 0.05 -0.16", "O 107 (In2Ga) 3.24 -0.32 -0.01", "O 158 (In2GaZn) 3.27 0.10 -0.19", "O 139 (In2Ga) 3.39 -0.51 -0.03", "Ga 34 (4 O) 3.93 -0.12 -0.26"]}, "initial-state_shifts_in_r²SCAN_of_the_cell's_95_O": {"mean_change_from_the_perfect_film_of_the_10_within_4_Å_eV": -0.16, "greatest_eV": {"here": 0.82, "at_the_same_sites_in_the_perfect_film": 0.76}, "number_over_+0.8_eV": {"here": 1, "at_the_same_sites_in_the_perfect_film": 0}}, "mean_seconds_for_one_hole_on_16_vCPUs,_with_the_last_two_starting_from_r²SCAN's_orbitals": {"the start in PBEsol": 401, "r²SCAN": 764, "LAK": 870, "HSE06": 4319}, "run_times": ["r²SCAN ground state, with core levels and field gradients, in VASP, 2 runs (167 to 168 atoms): 772 to 931 s each on 16 vCPUs (AMD EPYC).", "single points with a core hole in r²SCAN, then LAK, then HSE06, in VASP, 3 runs (167 atoms): 4,432 to 9,567 s each on 16 vCPUs (AMD EPYC, Intel Xeon).", "LAK ground state, with core levels and field gradients, in VASP (167 atoms): 912 s on 16 vCPUs (Intel Xeon).", "HSE06 ground state, with core levels and field gradients, in VASP (167 atoms): 3,276 s on 16 vCPUs (Intel Xeon)."]}